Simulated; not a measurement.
{"formula": "Cr3NiB3", "space_group": "Cmcm", "property": "plasma frequency and Fermi velocity", "method": {"name": "r²SCAN", "program": "The DFT code and BoltzTraP2 26.3.1", "known_error": "In our tests on 28 metals, its plasma frequencies missed the measured ones by 13% in the median and were mostly too high, most of all in the magnets Fe and FeSn, at 1.7 and 2.6 times the measured."}, "notes": ["BoltzTraP2 interpolated the bands from 303 irreducible k-points. The sums over the Fermi surface are at 300 K, without spin–orbit coupling. The plasma frequency is Drude's, unscreened. All electrons are taken to have one mean free path λ, which isn't calculated. Correlations that make electrons heavier are left out.", "These are the figures of the magnetic order that is given, and can change much with that order.", "The remaining notes are on the crystal's structure and ground state.", "r²SCAN puts the magnetic metals Cr, Fe and Co too low in energy beside many of their compounds, so one that has been made can seem unstable, most of all where that element is among its competing phases.", "r²SCAN can give a metal moments that are too large, or that the real one lacks, and can choose the wrong order."], "structure": {"cell": {"a": 3.001, "b": 7.955, "c": 10.272}, "sites": [["Cr", "4c", 0, 0.0044, 0.25], ["Cr", "8f", 0, 0.2906, 0.1109], ["Ni", "4a", 0, 0, 0], ["B", "4c", 0, 0.7156, 0.25], ["B", "8f", 0, 0.4083, 0.6079]], "relaxed_in": "r²SCAN", "starting_structure": "a guess, made by putting other elements into another crystal's structure, and relaxing or resizing it with learned potentials"}, "values": {"plasma_frequency_eV": 1.84, "rms_fermi_velocity_1e5_m_per_s": 1.58, "resistivity_times_mean_free_path_1e-16_ohm_m2": 26.0, "lowest_plasma_frequency_eV": 1.4, "highest_plasma_frequency_eV": 2.08, "resistivity_times_mean_free_path_along_best_axis_1e-16_ohm_m2": 21.9, "resistivity_times_mean_free_path_along_worst_axis_1e-16_ohm_m2": 41.4}, "ground_state": {"method": "r²SCAN", "program": "dft", "energy_above_hull_meV_per_atom": 34, "magnetic_order": "antiferromagnetic"}, "notes_on_the_results": {"notes": ["The plasma frequency is 2.08 eV along b, 1.98 along a and 1.40 along c, with a root mean square of 1.84. On their own k-mesh, these sums have 0.45 states per eV and atom at the Fermi level.", "The resistivity times λ is 21.9 × 10⁻¹⁶ Ω m² along a, 21.9 along b and 41.4 along c, with a harmonic mean of 26.0."]}, "run_times": {"this_property": ["r²SCAN single point with band energies, 3 runs (14 atoms, 768 k-points, spin-polarised): from 36 s (bands at 134 k-points) to 55 s (bands at 320 k-points) on 16 vCPUs (AMD EPYC), summing to 2.4 min.", "BoltzTraP2, band interpolation and Boltzmann transport, 2 runs (14 atoms, 16 bands): 7 s (134 irreducible k-points) and 8 s (303 irreducible k-points) on 4 vCPUs (AMD EPYC).", "Together these used 40 vCPU-minutes."]}}